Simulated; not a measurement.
{"formula": "Li4CaBi2", "space_group": "R-3m", "property": "electric field gradients and quadrupole couplings", "method": {"name": "r²SCAN", "program": "dft", "known_error": "In our tests on 74 crystals, 83 quadrupole couplings of various elements lay typically 10% from the measured ones, and within 25% four times in five, though small ones can be far off."}, "notes": ["The gradients are for atoms at rest. Vzz is the tensor's principal value of largest size. A coupling is the size of eQVzz/h, for the isotope's tabulated quadrupole moment Q (Stone, IAEA, INDC(NDS)-0833, 2021, and for Bi arXiv:2503.19488). A site's number counts its element's sites in the structure's order. The gradients are calculated with harder PAW data than usual, which can change the gradients at elements other than Bi by about a tenth.", "Spin–orbit coupling is left out, which can move the gradients at and beside Bi. In our tests it moved some heavy elements' by next to nothing, and Bi's in Bi₂Se₃ by over half.", "The remaining notes are on the crystal's structure and ground state.", "Without spin–orbit coupling, the gap in r²SCAN of a compound of Pb, Bi or Po can be far wider than the real one, as it is in PbTe and Bi₂Te₃.", "With spin–orbit coupling a gap in r²SCAN is usually too narrow, so it needn't be nearer the real one than the gap without."], "structure": {"cell": {"a": 4.763, "c": 24.786}, "sites": [["Li", "6c", 0, 0, 0.1358], ["Li", "6c", 0, 0, 0.4213], ["Ca", "3a", 0, 0, 0], ["Bi", "6c", 0, 0, 0.2528]], "relaxed_in": "r²SCAN", "starting_structure": "a calculated one from the Alexandria database"}, "values": {"sites": {"Li1": {"Vzz_1e21_V_per_m2": -0.052, "asymmetry": 0.0, "isotope": "7Li", "quadrupole_coupling_size_MHz": 0.051, "highest_NQR_line_MHz": 0.025}, "Li2": {"Vzz_1e21_V_per_m2": 0.193, "asymmetry": 0.0, "isotope": "7Li", "quadrupole_coupling_size_MHz": 0.187, "highest_NQR_line_MHz": 0.094}, "Ca": {"Vzz_1e21_V_per_m2": -0.48, "asymmetry": 0.0, "isotope": "43Ca", "quadrupole_coupling_size_MHz": 0.47, "highest_NQR_line_MHz": 0.101}, "Bi": {"Vzz_1e21_V_per_m2": 7.22, "asymmetry": 0.0, "Vzz_axis": "along c (towards a neighbouring Li)", "isotope": "209Bi", "quadrupole_coupling_size_MHz": 73.6, "highest_NQR_line_MHz": 12.3}}}, "ground_state": {"method": "r²SCAN", "program": "dft", "energy_above_hull_meV_per_atom": 9, "magnetic_order": "none"}, "notes_on_the_results": {"notes": ["By Löwdin's projections, Bi's p orbital along the axis of Vzz holds 1.56 electrons, and the two across it 1.56 each on average. These counts move charge from anions to cations, so they compare only between sites with like neighbours, and to about 0.03 electron. In our tests an imbalance of under 0.2 electron followed the gradient poorly."]}, "run_times": {"this_property": ["r²SCAN single point with electric field gradients (7 atoms, 256 k-points, 800 eV cutoff): 16 s on 4 vCPUs (Intel Xeon).", "r²SCAN single point (7 atoms, 256 k-points): 9 s on 4 vCPUs (Intel Xeon).", "Together these used 1.7 vCPU-minutes."]}}